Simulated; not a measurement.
{"material": "amorphous Si₀.₈Ti₀.₂O₁.₇₁N₀.₁₉ on GaN", "family": "amorphous insulators on GaN and silicon carbide", "design": {"channel": "GaN", "host": "Si", "guest": "Ti", "share": 0.2, "nitrogen": 0.1}, "what": "one cell of amorphous Si₀.₈Ti₀.₂O₁.₇₁N₀.₁₉", "formula": "Ti8N8O68Si32", "method": "Quenched from the melt with the learned potential PET-MAD, which also gave the vibrations, and relaxed with its cell in r²SCAN (our DFT code). The gap with vibrations is from one snapshot, so its difference from the gap at rest is noisy. A gap is at Γ. It passes over one filled level for every 20 anions, and up to as many empty ones that are spread over fewer than ten atoms. The optical permittivity is from r²SCAN in VASP.", "check_against_measurements": {"summary": "Barriers for holes were compared with 18 photoemission values from three groups, mostly of simple oxides on GaN. A change of insulator within one group's values was 0.63 eV off, against 1.03 eV for predicting no change, but among the metal oxides alone it was hardly better than predicting no change. Barriers for electrons failed the same check (1.6 eV off, no better than no change), and oxynitrides, the interface's own dipole and the other properties are unchecked.", "properties": {"barrier for holes": {"bar": "missed, with an error in a change of 0.63 eV, where 0.5 was allowed and predicting no change gives 1.03", "least_change_taken_as_resolved": "0.65 eV"}}, "failed": {"barrier for electrons": "an error in a change of 1.63 eV, against a bar of 0.50 and 1.60 for predicting no change"}}, "known_limit": "Against 12 measured cases on GaN and SiC, ten of this method's conduction edges were within about 0.8 eV, as often high as low. MgO's was about 3 eV too low, and that of an oxide of Al and Ti 1.5 eV too high. So a change in the barrier for electrons between insulators was no better than predicting none.", "caveats": ["By our own rule, a cell is partly crystallised if its cations' strongest Bragg peak is over half a perfect crystal's. Glassy ones have 0.15 to 0.4 of it, and some lie between.", "The hybrid's gaps of these glasses can miss those of real films by about 2 eV either way. Silica's is 9.9 eV against a measured 8.9 (Afanas'ev and Stesmans, 2000), and MgO's barriers on GaN are 2.3 eV for holes and 0.1 for electrons, against a measured 1.2 and 2.8 (Supardan and colleagues, 2019)."], "quench_ps": 13.8, "partly_crystallised": false, "density_g_cm3": 2.529, "optical_permittivity_zz": 2.652, "gap_ev": {"r2scan": 3.86, "hse06": 5.084, "dielectric_dependent_pbe0": 7.115, "dielectric_dependent_pbe0_with_vibrations": 6.617}, "cations": {"Si": {"anions_around": 4.0, "median_bond_angstrom": 1.627}, "Ti": {"anions_around": 5.125, "median_bond_angstrom": 1.889}}, "largest_force_left_ev_angstrom": 0.05, "structure_from_learned_potential": {"lattice_angstrom": [[11.811, 0.0, 0.0], [0.0, 11.811, 0.0], [0.0, 0.0, 11.811]], "sites_fractional": [["N", 0.7524, 0.1427, 0.4939], ["O", 0.1519, 0.9967, 0.6443], ["O", 0.9737, 0.7624, 0.4024], ["O", 0.745, 0.2492, 0.9106], ["Si", 0.4697, 0.6778, 0.8918], ["Si", 0.8608, 0.0482, 0.51], ["Si", 0.0522, 0.6715, 0.3336], ["Si", 0.0698, 0.4227, 0.1647], ["O", 0.4035, 0.2012, 0.1457], ["O", 0.3193, 0.603, 0.5771], ["O", 0.3748, 0.0038, 0.6649], ["Si", 0.6849, 0.2681, 0.0357], ["O", 0.1746, 0.7376, 0.3189], ["O", 0.899, 0.3934, 0.8524], ["Si", 0.0835, 0.1934, 0.1036], ["Ti", 0.877, 0.5748, 0.0842], ["Si", 0.781, 0.3394, 0.8094], ["O", 0.3524, 0.4122, 0.1705], ["O", 0.2989, 0.5194, 0.3609], ["Si", 0.3791, 0.5788, 0.4543], ["O", 0.9341, 0.7064, 0.0013], ["Si", 0.0663, 0.9899, 0.166], ["O", 0.6124, 0.0213, 0.6449], ["Si", 0.4509, 0.1692, 0.0232], ["O", 0.3507, 0.6293, 0.1662], ["O", 0.3767, 0.0603, 0.9842], ["Si", 0.3811, 0.2969, 0.2378], ["O", 0.6953, 0.3686, 0.3848], ["O", 0.4893, 0.5021, 0.4736], ["O", 0.9081, 0.3765, 0.4809], ["O", 0.5128, 0.9667, 0.8308], ["O", 0.1765, 0.7048, 0.0416], ["O", 0.7637, 0.7481, 0.2792], ["Si", 0.0183, 0.4197, 0.4095], ["O", 0.7219, 0.9219, 0.8173], ["O", 0.4088, 0.7024, 0.4063], ["N", 0.9877, 0.1129, 0.1837], ["O", 0.4909, 0.1787, 0.7439], ["O", 0.963, 0.8859, 0.1868], ["Si", 0.6709, 0.0281, 0.0453], ["Si", 0.9918, 0.3574, 0.9445], ["Si", 0.4908, 0.0448, 0.7236], ["O", 0.2907, 0.2823, 0.7613], ["Ti", 0.0396, 0.7671, 0.0802], ["N", 0.6751, 0.4387, 0.8211], ["O", 0.629, 0.38, 0.5907], ["O", 0.7536, 0.5701, 0.9933], ["N", 0.9865, 0.4576, 0.0514], ["Si", 0.5939, 0.4552, 0.7024], ["O", 0.5528, 0.804, 0.2813], ["Si", 0.1661, 0.2465, 0.803], ["Si", 0.882, 0.1567, 0.0947], ["Ti", 0.6745, 0.4408, 0.2426], ["O", 0.1111, 0.3494, 0.8745], ["O", 0.0987, 0.9217, 0.0431], ["O", 0.3559, 0.3276, 0.5076], ["O", 0.7832, 0.2452, 0.1341], ["O", 0.9855, 0.0998, 0.53], ["Si", 0.6181, 0.0851, 0.5025], ["Si", 0.6065, 0.7047, 0.5917], ["O", 0.3922, 0.7432, 0.9834], ["Ti", 0.2301, 0.0176, 0.9619], ["O", 0.6353, 0.7017, 0.4576], ["Si", 0.64, 0.7025, 0.3172], ["O", 0.1602, 0.5194, 0.1956], ["O", 0.6079, 0.5785, 0.2691], ["O", 0.5729, 0.9704, 0.4433], ["O", 0.799, 0.2936, 0.6822], ["Ti", 0.8805, 0.8421, 0.3147], ["O", 0.8056, 0.5027, 0.2067], ["N", 0.5963, 0.1491, 0.042], ["O", 0.831, 0.9725, 0.6233], ["Si", 0.72, 0.9242, 0.6821], ["Si", 0.1067, 0.1163, 0.5927], ["O", 0.5255, 0.5633, 0.9412], ["O", 0.9997, 0.386, 0.2768], ["Si", 0.4224, 0.2879, 0.7949], ["O", 0.3363, 0.9057, 0.3717], ["N", 0.6204, 0.9039, 0.0282], ["O", 0.5741, 0.7574, 0.854], ["O", 0.2983, 0.8434, 0.1628], ["Si", 0.3043, 0.7291, 0.0861], ["Si", 0.239, 0.8586, 0.2875], ["Ti", 0.5062, 0.3449, 0.4669], ["Si", 0.2937, 0.5216, 0.2243], ["Si", 0.362, 0.7054, 0.6565], ["Si", 0.2591, 0.9343, 0.7016], ["O", 0.2776, 0.2558, 0.3181], ["O", 0.5325, 0.1877, 0.5015], ["O", 0.043, 0.5565, 0.4064], ["O", 0.4699, 0.4046, 0.7399], ["Si", 0.6079, 0.8844, 0.8911], ["O", 0.6027, 0.5886, 0.6627], ["O", 0.1775, 0.0933, 0.1046], ["Si", 0.2419, 0.2787, 0.4492], ["O", 0.3904, 0.6575, 0.7811], ["N", 0.6326, 0.396, 0.0674], ["O", 0.0916, 0.208, 0.6946], ["O", 0.694, 0.7983, 0.639], ["O", 0.1443, 0.3113, 0.1309], ["Si", 0.6435, 0.4926, 0.9574], ["O", 0.1439, 0.956, 0.2756], ["O", 0.1776, 0.1363, 0.8854], ["O", 0.8545, 0.9642, 0.4007], ["O", 0.1322, 0.3613, 0.4584], ["Ti", 0.4732, 0.8439, 0.4048], ["O", 0.2011, 0.1599, 0.5045], ["O", 0.8055, 0.0474, 0.0553], ["Ti", 0.7701, 0.3119, 0.5219], ["O", 0.9926, 0.6639, 0.2054], ["O", 0.2704, 0.8062, 0.6539], ["O", 0.4949, 0.3267, 0.3097], ["O", 0.4368, 0.2729, 0.9317], ["O", 0.2453, 0.9254, 0.8374], ["O", 0.4802, 0.7646, 0.6026], ["N", 0.9774, 0.2243, 0.0056]]}, "structure_after_r2scan": {"lattice_angstrom": [[11.841, -0.249, 0.146], [-0.249, 11.838, 0.272], [0.146, 0.272, 11.637]], "sites_fractional": [["N", 0.7607, 0.1456, 0.4855], ["O", 0.1496, 0.9868, 0.6441], ["O", 0.9774, 0.7565, 0.4154], ["O", 0.7407, 0.2453, 0.9176], ["Si", 0.4691, 0.6718, 0.8906], ["Si", 0.8648, 0.0509, 0.5063], ["Si", 0.0592, 0.6733, 0.3463], ["Si", 0.0695, 0.4237, 0.1602], ["O", 0.4016, 0.211, 0.1456], ["O", 0.3165, 0.6023, 0.5767], ["O", 0.3744, 0.0002, 0.6584], ["Si", 0.6825, 0.2627, 0.0454], ["O", 0.1835, 0.7407, 0.3307], ["O", 0.8958, 0.3914, 0.8475], ["Si", 0.0776, 0.1938, 0.1042], ["Ti", 0.8726, 0.5666, 0.0674], ["Si", 0.7759, 0.3354, 0.81], ["O", 0.3588, 0.4257, 0.1629], ["O", 0.3006, 0.5174, 0.3615], ["Si", 0.3796, 0.5797, 0.4534], ["O", 0.9321, 0.7089, 0.0094], ["Si", 0.068, 0.9917, 0.1724], ["O", 0.6106, 0.024, 0.6409], ["Si", 0.4491, 0.1678, 0.0268], ["O", 0.3499, 0.6425, 0.1717], ["O", 0.3721, 0.0596, 0.9924], ["Si", 0.3851, 0.3091, 0.232], ["O", 0.6922, 0.3722, 0.383], ["O", 0.489, 0.5062, 0.475], ["O", 0.909, 0.374, 0.486], ["O", 0.5049, 0.9646, 0.8314], ["O", 0.176, 0.7122, 0.0418], ["O", 0.772, 0.7438, 0.2795], ["Si", 0.0237, 0.417, 0.413], ["O", 0.7151, 0.9287, 0.8199], ["O", 0.4139, 0.7047, 0.4011], ["N", 0.9826, 0.1069, 0.19], ["O", 0.4864, 0.1768, 0.7373], ["O", 0.9666, 0.882, 0.1964], ["Si", 0.6602, 0.022, 0.0542], ["Si", 0.9893, 0.3557, 0.9389], ["Si", 0.4875, 0.0436, 0.7199], ["O", 0.2897, 0.2777, 0.7583], ["Ti", 0.0403, 0.7665, 0.0893], ["N", 0.6718, 0.432, 0.8182], ["O", 0.6347, 0.3892, 0.5859], ["O", 0.7536, 0.5658, 0.976], ["N", 0.9886, 0.456, 0.0435], ["Si", 0.5952, 0.457, 0.6983], ["O", 0.5657, 0.8106, 0.2759], ["Si", 0.162, 0.2417, 0.799], ["Si", 0.8757, 0.1507, 0.1038], ["Ti", 0.6666, 0.4444, 0.2424], ["O", 0.1065, 0.3454, 0.8626], ["O", 0.0988, 0.9242, 0.0483], ["O", 0.3614, 0.3238, 0.5063], ["O", 0.7802, 0.239, 0.142], ["O", 0.9929, 0.0979, 0.5209], ["Si", 0.6236, 0.0894, 0.4952], ["Si", 0.6053, 0.7109, 0.592], ["O", 0.3925, 0.7409, 0.9772], ["Ti", 0.226, 0.0157, 0.9651], ["O", 0.6369, 0.7055, 0.4569], ["Si", 0.643, 0.7048, 0.3148], ["O", 0.1643, 0.518, 0.1893], ["O", 0.6064, 0.5828, 0.2672], ["O", 0.5775, 0.9779, 0.4345], ["O", 0.789, 0.285, 0.6843], ["Ti", 0.8844, 0.837, 0.3278], ["O", 0.8028, 0.507, 0.2], ["N", 0.59, 0.1426, 0.0539], ["O", 0.8319, 0.9826, 0.6288], ["Si", 0.7165, 0.9307, 0.6835], ["Si", 0.1092, 0.108, 0.5912], ["O", 0.5251, 0.5578, 0.941], ["O", 0.9998, 0.3901, 0.2795], ["Si", 0.4211, 0.2833, 0.7891], ["O", 0.3471, 0.9103, 0.3635], ["N", 0.6081, 0.8991, 0.0322], ["O", 0.573, 0.7581, 0.8509], ["O", 0.2989, 0.8521, 0.1552], ["Si", 0.3037, 0.7368, 0.0836], ["Si", 0.2454, 0.8632, 0.2862], ["Ti", 0.5122, 0.3516, 0.4649], ["Si", 0.2949, 0.5256, 0.2226], ["Si", 0.3592, 0.7019, 0.6576], ["Si", 0.2574, 0.9288, 0.7024], ["O", 0.2789, 0.2674, 0.3149], ["O", 0.5457, 0.1948, 0.4971], ["O", 0.0532, 0.5529, 0.417], ["O", 0.4688, 0.4034, 0.7316], ["Si", 0.5988, 0.8846, 0.8939], ["O", 0.6035, 0.593, 0.6655], ["O", 0.1716, 0.0975, 0.1079], ["Si", 0.2454, 0.2792, 0.4489], ["O", 0.39, 0.6474, 0.7817], ["N", 0.632, 0.3901, 0.0701], ["O", 0.0909, 0.1974, 0.6918], ["O", 0.6909, 0.8079, 0.636], ["O", 0.1393, 0.3124, 0.1292], ["Si", 0.6399, 0.486, 0.9532], ["O", 0.1485, 0.9549, 0.2796], ["O", 0.1704, 0.1337, 0.8886], ["O", 0.8543, 0.9601, 0.4058], ["O", 0.1332, 0.3537, 0.4609], ["Ti", 0.48, 0.8478, 0.3976], ["O", 0.2093, 0.1552, 0.5043], ["O", 0.7943, 0.0417, 0.0703], ["Ti", 0.7691, 0.3097, 0.5231], ["O", 0.0065, 0.6648, 0.2174], ["O", 0.269, 0.8001, 0.6624], ["O", 0.4989, 0.3405, 0.3031], ["O", 0.4418, 0.2691, 0.9265], ["O", 0.244, 0.9273, 0.8411], ["O", 0.4788, 0.7652, 0.6001], ["N", 0.9715, 0.2227, 0.0078]]}, "run_times": ["r²SCAN and HSE06 on the channel's crystal in our DFT code (4 atoms): 11 s on 16 vCPUs (Intel Xeon).", "melt, quench and vibrations of the glass with PET-MAD, 6 runs (116 atoms): 2,561 to 2,648 s each on 4 vCPUs (AMD EPYC).", "r²SCAN relaxation of the glass in our DFT code, 6 runs (116 atoms): 139 to 370 s each on 16 vCPUs (Intel Xeon).", "levels of the glass in our DFT code, once with HSE06 and twice with dielectric-dependent PBE0, 6 runs (116 atoms): 276 to 743 s each on 16 vCPUs (Intel Xeon).", "melt and quench of the insulator on the channel with PET-MAD, 10 runs (293 atoms): 1,291 to 1,917 s each on 16 vCPUs (AMD EPYC).", "r²SCAN relaxation of the stack in our DFT code, 10 runs (383 atoms): 538 to 1,425 s each on 16 vCPUs (Intel Xeon)."]}